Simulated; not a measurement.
{"formula": "Cr", "space_group": "Im-3m", "property": "relaxed structure and ground state", "method": {"name": "rev-vdW-DF2", "program": "VASP 6.6.1", "in_general": "The crystal is relaxed with density functional theory in VASP, a plane-wave PAW code, using rev-vdW-DF2, a nonlocal van der Waals functional, with spin. DFT starts from a learned potential's guess (PET-MAD or PET-OMat) where that lies near the starting structure, and from the starting structure too where the guess goes far. A few collinear magnetic orders are tried wherever a moment survives, and the relaxation keeps the starting symmetry unless such an order lowers it. All this is at 0 K, for perfectly ordered crystals, without zero-point energy, spin–orbit coupling or a Hubbard U. VASP gives the energies, forces and stresses, and our own optimiser moves the atoms and the cell, with the stress corrected for the finite cutoff.", "caveats": ["This functional's exchange is a GGA's, which makes a magnetic insulator's gap far too narrow, or closes it. In our test rev-vdW-DF2 gave NiCl₂ 1.0 eV, where HSE06 gave 4.2."]}, "notes": ["This functional's exchange is a GGA's, which makes a magnetic insulator's gap far too narrow, or closes it. In our test rev-vdW-DF2 gave NiCl₂ 1.0 eV, where HSE06 gave 4.2."], "structure": {"cell": {"a": 2.84}, "sites": [["Cr", "2a", 0, 0, 0]], "relaxed_in": "rev-vdW-DF2", "starting_structure": "a measured one from the Crystallography Open Database", "before_relaxation": {"space_group": "Im-3m", "cell": {"a": 2.884}, "sites": [["Cr", "2a", 0, 0, 0]]}}, "values": {"volume_Å3_per_atom": 11.45, "density_g_per_cm3": 7.54, "formation_energy_eV_per_atom": 0.0, "band_gap_eV": 0.0, "magnetic_order": "antiferromagnetic", "net_spin_moment_μB_per_formula_unit": 0.0, "largest_atomic_spin_moment_μB": 0.76}, "measured": ["Measured at an unlisted temperature: a = 2.884 Å (National Bureau of Standards (U.S.), Circular 539, 5, 1955; COD 5000220). The relaxed volume is 4.5% smaller."], "notes_on_the_results": {"notes": ["Relaxed Cr: space group Im-3m, 1 atom in the primitive cell, 11.45 Å³ per atom, 7.54 g/cm³", "Neighbours: Cr has 14 Cr (8 at 2.46 and 6 at 2.84 Å).", "Formation energy: 0.000 eV per atom, from antiferromagnetic bcc Cr (space group Im-3m).", "Magnetism: undecided, since the lowest states are too close to rank with confidence. The results here are for one of them, which is antiferromagnetic, with no net moment. Spins are opposed in all of the Cr–Cr pairs at 2.46 Å and in none at 2.84 Å. The spins form alternating (100) layers, 1.4 Å apart. The moments within atomic spheres, whose radii are about 0.4 of each atom's shortest bond and so grow with it, are Cr ±0.76 μB. DFT often gives a metal weak moments that the real one lacks, so these may not be real.", "This is the lowest state found from ten collinear starts. On the structure relaxed from parallel spins, rougher runs with fewer k-points give the states these energies in meV per Cr, by the share of Cr–Cr pairs that are opposed: this order (all at 2.45 Å), −2.2; no moments, 0. With each relaxed and with the full k-points, this state lies 4.0 meV per Cr below the state without moments.", "Band gap (rev-vdW-DF2): none, so it is a metal. The density of states at the Fermi level, averaged over about 0.1 eV, is 0.38 per eV per atom."]}, "run_times": {"this_calculation": ["VASP, rev-vdW-DF2 single point, 13 runs (light settings): from 9 s (1 atom, 15×15×15 k-mesh) to 77 s (4 atoms, 1,024 k-points, spin-polarised) on 16 vCPUs, summing to 6.3 min.", "The learned potential PET-OMat, finite-difference Hessian to precondition DFT's relaxation, 8 runs: from 10 s (1 atom) to 12 s (2 atoms) on 4 vCPUs (AMD EPYC), summing to 87 s.", "VASP, rev-vdW-DF2 relaxation, 8 runs: from 23 s (1 atom, 16×16×16 k-mesh, 2 steps) to 2.4 min (2 atoms, 2,048 k-points, spin-polarised, 6 steps) on 16 vCPUs, summing to 9.1 min.", "VASP, rev-vdW-DF2 single point with band energies (2 atoms, 4,394 k-points, bands at 176 k-points, spin-polarised): 70 s on 16 vCPUs (AMD EPYC).", "Together these used 4.5 vCPU-hours."]}}